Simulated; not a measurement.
{"formula": "YNbO4", "space_group": "C2/c", "property": "point defect", "of": {"defect": "Cl on O's site", "site": ["O", "8f", 0.1604, 0.2896, 0.6617]}, "method": {"name": "HSE06 supercell at one k-point, with the atoms held where r²SCAN left them after a search in PBEsol, and corrected for its size", "program": "VASP 6.6.1, with our DFT code for the band gap and the permittivities, and pydefect 0.10.1 for the correction", "known_error": "Twenty donors' levels were 0.13 eV from measured ones on average, but the eight deeper than 0.1 eV were 0.3 off and the worst 1.2."}, "notes": ["VASP then ran HSE06 on six of the defect's structures and on the perfect cell, with the atoms held. Those are the states that were stable in r²SCAN or might become so, and the hybrid hasn't tested any other charge. The valence-band top is the perfect cell's highest level, moved by r²SCAN's step from its k-point to the true top, and the gap of 5.2 eV is HSE06's by our DFT code.", "Only the nearest neighbours are listed, so longer bonds may be left out.", "The remaining notes are on the crystal's structure and ground state.", "In a wide-gap oxide of Ti, V, Nb, Ta, Mo or W, the gap in r²SCAN is typically 0 to 15% below the measured edge of absorption, by our tests."], "caution": "Some of these results are doubtful; see the notes after them.", "values": {"host_band_gap_eV": 5.24, "stable_charges": [1, 0, -1], "further_charges_may_be_stable": true, "transition_levels": [{"charges": "+1/0", "above_valence_band_eV": 3.88, "below_conduction_band_eV": 1.36}, {"charges": "0/-1", "above_valence_band_eV": 3.99, "below_conduction_band_eV": 1.25}]}, "structure": {"cell": {"a": 7.084, "b": 10.985, "c": 5.093, "beta": 131.81}, "sites": [["Y", "4e", 0, 0.1285, 0.25], ["Nb", "4e", 0, 0.6081, 0.25], ["O", "8f", 0.1604, 0.2896, 0.6617], ["O", "8f", 0.2469, 0.4675, 0.2017]], "relaxed_in": "r²SCAN", "starting_structure": "a measured one from the Crystallography Open Database"}, "ground_state": {"method": "r²SCAN", "program": "our DFT code", "energy_above_hull_meV_per_atom": 0, "magnetic_order": "none"}, "notes_on_the_results": {"notes": ["Charges from +1 to −3 were calculated, in a supercell of 60 atoms whose images lie 9.8 Å apart. There, at one mean-value k-point, away from Γ, VASP relaxed 15 defect structures with PBEsol, and then, with r²SCAN, the best at each charge that the defect held. A relaxation stops, often at its first step in the second functional, once it is predicted to gain under 4 meV more in the first or 8 meV in the second, and that gain is counted. One that runs out of steps may have up to 50 meV left. The size correction (after Kumagai and Oba) uses a static permittivity of 13 to 30 by axis. Of two sites it is on the one that is lowest at a charge of +1, by 0.12 eV in PBEsol. Its other charges were started only there, and on another site its levels may differ.", "The study in r²SCAN has these doubts. The energy at a charge of −3 turns on whether one of its orbitals shifts with a band edge from r²SCAN to HSE06, so neither that nor its levels are settled. A charge more negative than −1 would be unusual for this defect, and isn't counted. Its last electrons may be trapped on the host's atoms beside it. By this method an electron also traps itself in the perfect crystal, by 0.65 eV, so no more than the rest of its depth binds it to the defect. Whether a charge more negative than −1 is stable isn't known, since that turns on an energy that this method can't give. The hybrid ran only on its structures, so a level beside a charge of −2 isn't settled here either.", "As the Fermi level rises through the gap, the defect's charge seems to go from +1 to 0, then −1, then −2, then −3. (+1/0) lies 3.88 eV above the valence-band top and 1.36 eV below the conduction-band bottom. (0/−1) lies 3.99 eV above the valence-band top and 1.25 eV below the conduction-band bottom. (−1/−2) isn't settled, and came out 4.48 eV above the valence-band top and 0.75 eV below the conduction-band bottom. (−2/−3) isn't settled, and came out 4.87 eV above the valence-band top and 0.37 eV below the conduction-band bottom.", "Counting from the valence-band top, the study from r²SCAN's energies, in the same gap, has (+1/0) at 3.82 eV; (0/−1) unsettled at 4.14 eV; (−1/−2) at 4.43 eV; (−2/−3) at 4.75 eV. That study's energy at a charge of 0 isn't plain r²SCAN's, whose self-interaction tends to spread a carrier. The trapped electron's energy is taken from its orbital, as calculated in the same structure without that carrier. Not all of that study's levels are settled.", "At a charge of +1, it has 2 Nb at 2.38 to 2.87 Å, 2 Y at 2.58 to 2.62 Å and 7 O at 2.75 to 2.89 Å, where O had 2 Nb at 1.85 to 3.02 Å, 2 Y at 2.31 to 2.38 Å and 7 O at 2.71 to 2.95 Å. At a charge of 0, with one unpaired electron and 73% of the atoms' spin on one Nb, it has 2 Nb at 2.38 to 2.90 Å, 2 Y at 2.59 Å and 6 O at 2.78 to 2.88 Å, where O had 2 Nb at 1.85 to 3.02 Å, 2 Y at 2.31 to 2.38 Å and 6 O at 2.71 to 2.90 Å. At a charge of −1, it has 2 Nb at 2.46 to 2.95 Å, 2 Y at 2.61 to 2.63 Å and 7 O at 2.78 to 2.93 Å, where O had 2 Nb at 1.85 to 3.02 Å, 2 Y at 2.31 to 2.38 Å and 7 O at 2.71 to 2.95 Å, and one Nb atom has moved 0.7 Å away from the defect's site. At a charge of −2, with one unpaired electron and 77% of the atoms' spin on two Nb, it has 2 Nb at 2.45 to 2.92 Å, 2 Y at 2.61 to 2.64 Å and 7 O at 2.80 to 2.96 Å, where O had 2 Nb at 1.85 to 3.02 Å, 2 Y at 2.31 to 2.38 Å and 7 O at 2.71 to 2.95 Å, and one Nb atom has moved 0.7 Å away from the defect's site. At a charge of −3, it has 2 Nb at 2.46 to 2.92 Å, 2 Y at 2.61 to 2.64 Å and 7 O at 2.81 to 2.97 Å, where O had 2 Nb at 1.85 to 3.02 Å, 2 Y at 2.31 to 2.38 Å and 7 O at 2.71 to 2.95 Å, and one Nb atom has moved 0.7 Å away from the defect's site.", "At a charge of −3, HSE06 leaves a force of 1.0 eV/Å, net of any in the perfect cell, on an atom, so that state might gain up to some tenths of an eV by relaxing. With self-interaction taken out, the study in r²SCAN traps an electron 1.42 eV from the conduction-band bottom, at a charge of 0. Methods can differ by half an eV or more on such a carrier, even on one structure.", "The charge 0 is stable by only 0.06 eV, which is within this method's error, so it may not be stable at all. In such a compound of Nb, HSE06's gap may be too wide as well as too narrow, and the levels' depths err with it."]}, "run_times": {"this_property": ["Our DFT code, r²SCAN single point (12 atoms, 75 k-points): 4 s on 4 vCPUs (Intel Xeon).", "Our DFT code, HSE06 single point with band energies (12 atoms, 45 k-points, bands at 6 k-points): 35 s on 16 vCPUs (Intel Xeon).", "Our DFT code, r²SCAN single point with band energies (12 atoms, 128 k-points, bands at 4 k-points): 9 s on 4 vCPUs (Intel Xeon).", "Our DFT code, r²SCAN DFPT Γ-point phonons, permittivity and Born charges with their ground state (12 atoms, 75 k-points): 2.4 min on 16 vCPUs (Intel Xeon).", "pydefect, finite-size charge corrections, 23 runs: 2 to 3 s each on 4 vCPUs, summing to 48 s.", "Its runs, timed or not, include those on the perfect crystal, and the semilocal search for the defect's structures."]}}